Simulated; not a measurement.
{"formula": "LaCuI", "space_group": "P-3m1", "property": "plasma frequency and Fermi velocity", "method": {"name": "r²SCAN+rVV10", "program": "The DFT code and BoltzTraP2 26.3.1", "known_error": "In our tests on 28 metals, its plasma frequencies missed the measured ones by 13% in the median and were mostly too high, most of all in the magnets Fe and FeSn, at 1.7 and 2.6 times the measured."}, "notes": ["BoltzTraP2 interpolated the bands from 2662 irreducible k-points. The sums over the Fermi surface are at 300 K, without spin–orbit coupling. The plasma frequency is Drude's, unscreened. All electrons are taken to have one mean free path λ, which isn't calculated. Correlations that make electrons heavier are left out.", "The remaining notes are on the crystal's structure and ground state.", "r²SCAN binds monovalent Cu in halides too weakly against divalent Cu and the metal, by 0.3 to 0.5 eV for each Cu atom in our tests against measurement. So it makes the real CuCl, CuBr and CuI unstable, and halides with less Cu too stable."], "structure": {"cell": {"a": 4.223, "c": 11.838}, "sites": [["La", "2c", 0, 0, 0.1682], ["Cu", "2d", "1/3", "2/3", 0.0022], ["I", "2d", "1/3", "2/3", 0.6438]], "relaxed_in": "r²SCAN+rVV10", "starting_structure": "a calculated one from the Alexandria database"}, "values": {"plasma_frequency_eV": 2.08, "rms_fermi_velocity_1e5_m_per_s": 3.13, "resistivity_times_mean_free_path_1e-16_ohm_m2": 38.9, "lowest_plasma_frequency_eV": 0.3, "highest_plasma_frequency_eV": 2.54, "resistivity_times_mean_free_path_along_best_axis_1e-16_ohm_m2": 26.2, "resistivity_times_mean_free_path_along_worst_axis_1e-16_ohm_m2": null}, "ground_state": {"method": "r²SCAN+rVV10", "program": "dft", "energy_above_hull_meV_per_atom": 33, "magnetic_order": "none"}, "notes_on_the_results": {"notes": ["The plasma frequency is 2.54 eV in the ab plane and 0.30 along c, with a root mean square of 2.08. On their own k-mesh, these sums have 0.51 states per eV and atom at the Fermi level.", "The resistivity times λ is 26.2 × 10⁻¹⁶ Ω m² in the ab plane and 1400 along c, with a harmonic mean of 38.9. A product of over 999 isn't given as a value, since it is only rough, and the k-mesh's noise can make it far too low."]}, "run_times": {"this_property": ["r²SCAN+rVV10 single point with band energies (6 atoms, 243 k-points, bands at 58 k-points): 21 s on 4 vCPUs (Intel Xeon).", "r²SCAN+rVV10 single point with band energies, 9 runs (6 atoms, 243 k-points): from 5 s (bands at 362 k-points) to 29 s (bands at 1,331 k-points) on 16 vCPUs, summing to 2.2 min.", "BoltzTraP2, band interpolation and Boltzmann transport, 5 runs (6 atoms, 3 bands): from 3 s (58 irreducible k-points) to 50 s (2,662 irreducible k-points) on 4 vCPUs (AMD EPYC), summing to 69 s.", "Together these used 41 vCPU-minutes."]}}